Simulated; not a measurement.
{"formula": "Sr2MnGe2O7", "space_group": "P-42_1m", "property": "surface energy and band edges", "of": {"face": "(1 1 0)", "termination": "half a plane of Mn, with 2 O at 0.61 Å beneath it as cut"}, "method": {"name": "r²SCAN+U (U = 1.7 eV on Mn) on a slab, with HSE06 for the band edges that are marked so", "program": "dft", "known_error": "Magnets with a gap are untested, and on ten faces of other crystals ionisation energies were on average 0.8 eV too low in r²SCAN and 0.4 eV off in HSE06, and up to 1.7 and 1.1 too low. No slab in those tests had a U."}, "notes": ["The slab was started in the crystal's magnetic order, and no other was tried at the face.", "The band edges are the crystal's own, and leave out the face's states in the gap.", "The moments are sizes, for each element's outermost atoms, however deep those lie. Each is within a sphere whose radius is about 0.4 of its atom's shortest bond, so a change in that bond at the face changes the value by that alone.", "The cut leaves half of one plane on each side, and a face that ends in a whole plane can have very different values.", "The cut breaks 9.6 Sr–O (2.57 to 2.62 Å) and 6.4 Mn–O (2.03 Å) bonds per nm², for the two new faces together.", "With a U, the d or f electrons at a face may have several states, and no other was sought.", "The slab is bare and stoichiometric. A learned potential (PET-OMat) chose its cut and starting positions, from which r²SCAN+U relaxed it, with its middle held. A reconstruction may have been missed.", "The remaining notes are on the crystal's structure and ground state.", "In our tests on oxides of divalent Mn or Ni, the gap in r²SCAN with a U was mostly too narrow, by up to 1.8 eV.", "r²SCAN+U can choose the wrong magnetic order, or give one to a crystal that really has none."], "caution": "Some of these results are doubtful; see the notes after them.", "structure": {"cell": {"a": 8.294, "c": 5.32}, "sites": [["Sr", "4e", 0.1661, 0.6661, 0.4939], ["Mn", "2a", 0, 0, 0], ["Ge", "4e", 0.359, 0.859, 0.0565], ["O", "2c", 0, 0.5, 0.8127], ["O", "4e", 0.3614, 0.8614, 0.7327], ["O", "8f", 0.0806, 0.1843, 0.7835]], "relaxed_in": "r²SCAN+U (U = 1.7 eV on Mn)", "starting_structure": "a calculated one from the Materials Project", "slab": {"atoms": 144, "thickness_A": 17.6, "surface_cell": {"a": 10.64, "b": 11.73, "gamma": 90.0}}}, "values": {"surface_energy_J_per_m2": 1.06, "ionisation_energy_eV": 4.79, "electron_affinity_eV": 2.3, "ionisation_energy_hse06_eV": 5.39, "electron_affinity_hse06_eV": 1.95, "gap_at_face_eV": 2.09, "filled_surface_states_above_valence_top_eV": 0.4, "tensile_surface_stress_averaged_over_directions_N_per_m": 0.8, "outer_atoms_move_out_from_slab_middle_A": {"Mn": -0.56}, "moment_within_spheres_of_topmost_atoms_μB": {"Mn": 4.09}, "their_moment_within_spheres_in_the_crystal_μB": {"Mn": 4.04}}, "ground_state": {"method": "r²SCAN+U", "program": "dft", "energy_above_hull_meV_per_atom": 0, "magnetic_order": "antiferromagnetic"}, "notes_on_the_results": {"notes": ["Relaxing moves Mn atoms by up to 1.9 Å, so the values are of a face that has rearranged, and may no longer end as it was cut.", "Another cut of this face gives 1.03 J/m², as the mean of its two sides."]}, "run_times": {"this_property": ["The learned potential PET-OMat, first guess at the structure, which DFT may not use (24 atoms): 8 s on 4 vCPUs (AMD EPYC).", "The learned potential PET-OMat, screening and relaxations of candidate slabs, 4 runs: from 3.2 min (at most 96 atoms, 1 face) to 10 min (at most 96 atoms, 10 faces) on 16 vCPUs, summing to 23 min.", "r²SCAN+U relaxation in a fixed cell, 10 runs (spin-polarised, cell with vacuum): from 2.5 min (72 atoms, 4 k-points, 6 steps) to 11 min (144 atoms, 4 k-points, 8 steps) on 16 vCPUs, summing to 51 min.", "r²SCAN+U single point, 18 runs (spin-polarised): from 19 s (48 atoms, 18 k-points) to 6.4 min (120 atoms, 9 k-points, cell with vacuum) on 16 vCPUs, summing to 38 min.", "r²SCAN+U single point, 2 runs (24 atoms, spin-polarised): 46 s (36 k-points) and 90 s (40 k-points) on 4 vCPUs (Intel Xeon).", "r²SCAN+U single point with band energies, 5 runs (spin-polarised, cell with vacuum): from 3.5 min (72 atoms, 8 k-points, bands at 22 k-points) to 11 min (72 atoms, 12 k-points, bands at 29 k-points) on 16 vCPUs, summing to 42 min.", "r²SCAN+U single point with band energies (24 atoms, 36 k-points, bands at 1 k-point, spin-polarised): 46 s on 4 vCPUs (Intel Xeon).", "HSE06 single point with band energies (24 atoms, 36 k-points, bands at 1 k-point, spin-polarised): 92 s on 16 vCPUs (AMD EPYC).", "HSE06 single point, 4 runs (spin-polarised, cell with vacuum): from 1.9 min (48 atoms, 6 k-points) to 18 min (96 atoms, 4 k-points) on 16 vCPUs, summing to 32 min.", "Together these used 50 vCPU-hours.", "These runs were for 5 cuts of its faces together."]}}